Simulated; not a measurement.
{"formula": "Ti2Nb3Al4", "space_group": "C2/m", "property": "plasma frequency and Fermi velocity", "method": {"name": "r²SCAN", "program": "Our DFT code and BoltzTraP2 26.3.1", "known_error": "In our tests on 28 metals, its plasma frequencies missed the measured ones by 13% in the median and were mostly too high, most of all in the magnets Fe and FeSn, at 1.7 and 2.6 times the measured."}, "notes": ["BoltzTraP2 interpolated the bands from 2896 irreducible k-points. The sums over the Fermi surface are at 300 K, without spin–orbit coupling. The plasma frequency is Drude's, unscreened. All electrons are taken to have one mean free path λ, which isn't calculated. Correlations that make electrons heavier are left out."], "structure": {"cell": {"a": 9.288, "b": 3.808, "c": 8.955, "beta": 109.33}, "sites": [["Ti", "4i", 0.3367, 0, 0.7878], ["Nb", "2a", 0, 0, 0], ["Nb", "4i", 0.329, 0, 0.4337], ["Al", "4i", 0.0022, 0, 0.3337], ["Al", "4i", 0.3334, 0, 0.1097]], "relaxed_in": "r²SCAN", "starting_structure": "a calculated one from the Alexandria database"}, "values": {"plasma_frequency_eV": 2.93, "rms_fermi_velocity_1e5_m_per_s": 3.23, "resistivity_times_mean_free_path_1e-16_ohm_m2": 20.2, "lowest_plasma_frequency_eV": 2.47, "highest_plasma_frequency_eV": 3.36, "resistivity_times_mean_free_path_along_best_axis_1e-16_ohm_m2": 15.9, "resistivity_times_mean_free_path_along_worst_axis_1e-16_ohm_m2": 27.4}, "ground_state": {"method": "r²SCAN", "program": "our DFT code", "energy_above_hull_meV_per_atom": 39, "magnetic_order": "none"}, "repeats": [{"of": "a sum over the Fermi surface", "report": ["Fermi surface at 300 K, on the structure that our DFT code relaxed, by BoltzTraP2 on VASP's bands in r²SCAN without spin–orbit coupling.", "The plasma frequency is 3.35 eV at 13° from the normal to the ab plane, 2.90 along b and 2.47 at 13° from a, with a root mean square of 2.93. The root-mean-square velocity is 3.23 × 10⁵ m/s. On its own k-mesh and at 300 K, this sum has 0.52 states per eV and atom at the Fermi level.", "With one mean free path for all electrons, the resistivity times that path is 15.9 × 10⁻¹⁶ Ω m² at 10° from the normal to the ab plane, 20.3 along b and 27.4 at 10° from a, with a harmonic mean of 20.2.", "Each run chooses its own uniform k-mesh, which here has 11,232 points, so part of any difference from another run may be the mesh's."], "run_times": {"this_calculation": ["BoltzTraP2, band interpolation and Boltzmann transport, 4 runs (9 atoms): from 3 s (6 bands, 164 irreducible k-points) to 57 s (7 bands, 2,896 irreducible k-points) on 4 vCPUs (AMD EPYC), summing to 72 s."]}}], "notes_on_the_results": {"notes": ["The plasma frequency is 3.36 eV at 13° from the normal to the ab plane, 2.90 along b and 2.47 at 13° from a, with a root mean square of 2.93. On their own k-mesh, these sums have 0.52 states per eV and atom at the Fermi level.", "The resistivity times λ is 15.9 × 10⁻¹⁶ Ω m² at 10° from the normal to the ab plane, 20.3 along b and 27.4 at 10° from a, with a harmonic mean of 20.2."]}, "run_times": {"this_property": ["Our DFT code, r²SCAN single point with band energies, 8 runs (9 atoms, 300 k-points): from 11 s (bands at 164 k-points) to 22 s (bands at 1,013 k-points) on 16 vCPUs (AMD EPYC), summing to 2.1 min.", "BoltzTraP2, band interpolation and Boltzmann transport, 4 runs (9 atoms): from 4 s (6 bands, 164 irreducible k-points) to 59 s (7 bands, 2,896 irreducible k-points) on 4 vCPUs (AMD EPYC), summing to 77 s.", "Together these used 38 vCPU-minutes."]}}